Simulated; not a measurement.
{"formula": "Tl2SeOF4", "space_group": "Cmcm", "property": "band gap", "method": {"name": "HSE06, without phonons or spin–orbit coupling, but for the values that name the coupling", "program": "dft", "known_error": "In our tests on ten halides of Tl or Pb, HSE06 without spin–orbit coupling missed the measured gap by 0.3 eV on average, either way."}, "notes": ["The change that spin–orbit coupling makes to the gap is from HSE06 made self-consistent with it.", "In our tests on five halides of Tl or Pb, HSE06's gap with the coupling was 0.4 to 1.0 eV narrower than the measured one.", "Coordinates of k are in the reciprocal axes of the conventional cell."], "structure": {"cell": {"a": 6.271, "b": 13.436, "c": 6.631}, "sites": [["Tl", "4c", 0, 0.0542, 0.25], ["Tl", "4c", 0, 0.7429, 0.25], ["Se", "4c", 0, 0.3833, 0.25], ["O", "4c", 0, 0.2629, 0.25], ["F", "16h", 0.2263, 0.3877, 0.0406]], "relaxed_in": "r²SCAN+rVV10", "starting_structure": "a guess, made by putting other elements into another crystal's structure, and relaxing or resizing it with learned potentials"}, "values": {"band_gap_eV": 4.47, "gap_type": "direct", "valence_top_at": "zone-boundary point k = (0, 1, 0)", "conduction_bottom_at": "zone-boundary point k = (0, 1, 0)", "least_direct_gap_eV": 4.47, "band_gap_with_spin_orbit_eV": 4.29, "least_direct_gap_with_spin_orbit_eV": 4.29}, "ground_state": {"method": "r²SCAN+rVV10", "program": "dft", "energy_above_hull_meV_per_atom": 0, "band_gap_eV": 3.77, "band_gap_with_spin_orbit_eV": 3.58, "magnetic_order": "none"}, "run_times": {"this_property": ["HSE06 single point with band energies, 2 runs (16 atoms, 3×3×3 k-mesh): 8 s (bands at 1 k-point) and 25 s (bands at 3 k-points) on 16 vCPUs.", "HSE06+SOC single point with band energies (16 atoms, 3×3×3 k-mesh, bands at 1 k-point): 92 s on 32 vCPUs (Intel Xeon).", "Together these used 58 vCPU-minutes."]}}